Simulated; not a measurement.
{"formula": "K2ZrSe2S", "space_group": "C2/c", "property": "orbital make-up of the electronic states", "method": {"name": "r²SCAN+rVV10, with Löwdin's projections of the states", "program": "our DFT code", "known_error": "In our tests on 61 crystals, our DFT code and VASP agreed within 0.05 eV on a centre and 1 point on a share nine times in ten, but another choice of orbitals often changes a share by 10 to 60% of itself, and typically moves a centre by 0.1 eV, or by 0.3 for an early metal's d and 0.7 for a metal's p."}, "notes": ["Our DFT code projects the states on free atoms' orbitals, made orthogonal by Löwdin's method, and our own script averages over energy, so counts and shares are approximate.", "A shell's centre is the mean energy of the middle 80% of its filled states, over all its element's atoms, and its marks are the means around their 10% and 90% points. Its count includes its share of the bonds, so a formally empty shell has one too.", "Energies are from the valence-band top, and states are counted down to −17 eV. A shell may have gaps between its marks, so its centre is a mean and needn't be a level. Weight in a distant band can pull a mark far out, and the centre too.", "The shares of the highest filled and the lowest empty state are means over any states that are degenerate with them. Those within 0.3 eV can differ, since a flatter band nearby can outweigh that state.", "The rest of the states lies in shells that aren't named, such as most elements' outer s, or in no orbital, as between the atoms. Most metals' empty p shells aren't projected on, so their neighbours' counts and shares take in part of that weight.", "These states are calculated without spin–orbit coupling, which would split Se 4p.", "The remaining notes are on the crystal's structure and ground state.", "The gap in r²SCAN+rVV10 is typically 20 to 30% too narrow, by our tests."], "structure": {"cell": {"a": 12.425, "b": 8.303, "c": 7.211, "beta": 98.04}, "sites": [["K", "8f", 0.155, 0.1536, 0.1799], ["Zr", "4e", 0, 0.5899, 0.25], ["Se", "8f", 0.1453, 0.4634, 0.5063], ["S", "4e", 0, 0.8709, 0.25]], "relaxed_in": "r²SCAN+rVV10", "starting_structure": "a calculated one from the Open Quantum Materials Database"}, "values": {"filled_shells": {"K 3p": {"electrons_per_atom": 6.0, "centre_eV": -13.32, "lower_mark_eV": -13.4, "upper_mark_eV": -13.2}, "Zr 4d": {"electrons_per_atom": 2.7, "centre_eV": null, "lower_mark_eV": null, "upper_mark_eV": -1.3}, "Se 4p": {"electrons_per_atom": 4.9, "centre_eV": -1.73, "lower_mark_eV": -2.9, "upper_mark_eV": -0.5}, "S 3p": {"electrons_per_atom": 4.9, "centre_eV": -1.54, "lower_mark_eV": -2.3, "upper_mark_eV": -0.6}}, "shares_within_0.3_eV_of_the_valence_band_top_percent": {"Se 4p": 86, "S 3p": 7, "Zr 4d": 4, "the rest": 3}, "shares_within_0.3_eV_of_the_conduction_band_bottom_percent": {"Zr 4d": 77, "Se 4p": 11, "S 3p": 1, "the rest": 10}, "shares_of_the_highest_filled_state_percent": {"Se 4p": 84, "S 3p": 11, "Zr 4d": 3, "the rest": 2}, "shares_of_the_lowest_empty_state_percent": {"Zr 4d": 78, "Se 4p": 8, "S 3p": 1, "the rest": 13}}, "ground_state": {"method": "r²SCAN+rVV10", "program": "our DFT code", "energy_above_hull_meV_per_atom": 36, "magnetic_order": "none"}, "notes_on_the_results": {"notes": ["Part of Zr 4d lies far down, among the s bands, which pull its lower mark down to −8.0 eV, and can pull its centre too, which comes out at −2.35 eV, so neither is given as a value.", "The highest energy at which K 3p holds most of the states is −13.24 eV, and the next band begins 0.90 eV above that."]}, "run_times": {"this_property": ["Our DFT code, r²SCAN+rVV10 single point with density of states (12 atoms, 4×4×4 k-mesh, 8×8×8 k-mesh for the density of states): 18 s on 16 vCPUs (AMD EPYC)."]}}